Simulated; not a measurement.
{"formula": "Cu2BeSnSe4", "space_group": "I-4", "property": "Pockels effect", "method": {"name": "r²SCAN perturbation theory for χ⁽²⁾, the Raman tensors, the Born charges and the vibrations at Γ, in a clamped cell at 0 K and at low optical frequency", "program": "The DFT code, with our own scripts for combining those by Veithen, Gonze and Ghosez's formula", "known_error": "The error of these figures isn't known, since our tests against measurement counted no such run."}, "notes": ["Copper's filled 3d levels lie too high in r²SCAN, which often makes the gap far too narrow, so the electrons' response may be several times too large.", "The values leave out spin–orbit coupling.", "The remaining notes are on the crystal's structure and ground state.", "r²SCAN puts Cu's and Ag's filled d levels too high, so such a compound's gap is typically 0.6 to 1.1 eV too narrow, and can close."], "caution": "Some of these results are doubtful; see the notes after them.", "values": {"largest_r_pm_per_V": null, "largest_n3r_pm_per_V": null, "largest_n3r_over_the_permittivity_along_the_field_pm_per_V": null}, "structure": {"cell": {"a": 5.593, "c": 11.016}, "sites": [["Cu", "2a", 0, 0, 0], ["Cu", "2c", 0, 0.5, 0.25], ["Be", "2b", 0, 0, 0.5], ["Sn", "2d", 0, 0.5, 0.75], ["Se", "8g", 0.224, 0.2507, 0.3871]], "relaxed_in": "r²SCAN", "starting_structure": "a calculated one, made by putting other elements into a structure from the Materials Project or the Crystallography Open Database and relaxing it with the learned potential PET-OMat"}, "ground_state": {"method": "r²SCAN", "program": "dft", "energy_above_hull_meV_per_atom": 18, "magnetic_order": "none"}, "notes_on_the_results": {"notes": ["This run failed a check, so its figures are only in these notes, as calculated, and aren't given as values. In r²SCAN the least direct gap is only 0.48 eV, under our limit of 0.7 eV, below which a response of third order depends strongly on the gap, and may not be converged.", "The electrons' response keeps r²SCAN's own gap, which is about 0.5 eV on its k-mesh, though a mesh can miss the band edges. The cell is clamped, as above its acoustic resonances, so the part that a piezoelectric strain adds is left out.", "r in pm/V, with its electrons' and its ions' parts in brackets, and x, y and z along a, b and c: r₄₁ = +5.33 (+4.40, +0.93), r₆₃ = +5.12 (+4.45, +0.67), r₁₃ = −4.63 (−4.78, +0.15), r₅₁ = −4.25 (−4.73, +0.48), and symmetry gives the rest.", "The largest coefficient for any polarisation of the light and direction of the field is 7.91 pm/V, for light polarised at θ = 55° from z and φ = −24° from x, and a field at θ = 54° from z and φ = −28° from x. The clamped permittivity along that field is 13.3.", "Of that coefficient, taken as positive, the electrons give +7.43 pm/V and the ions +0.48. The ions' largest parts come from the vibrations at 156 cm⁻¹ (+0.76 pm/V, with its kinetic energy 61% on Cu and 35% on Se), 224 cm⁻¹ (−0.51 pm/V, with 61% on Se and 39% on Sn) and 180 cm⁻¹ (+0.35 pm/V, with 49% on Se and 41% on Cu).", "The electrons' refractive index n at low frequency is 3.317 for light polarised across c and 3.333 along it. A field E changes the refractive index n by −n³rE/2.", "The product n³r reaches 290 pm/V, for about the same light and field as r.", "The ratio of n³r to the clamped permittivity along the field reaches 21.8 pm/V, for about the same light and field as r."]}, "run_times": {"this_property": ["r²SCAN DFPT Raman tensors and χ⁽²⁾ with their ground state (8 atoms, 4×4×4 k-mesh, 8×8×8 k-mesh for the density and further k-points of its own for the field's response): 13 min on 16 vCPUs (AMD EPYC).", "r²SCAN DFPT Γ-point phonons, permittivity and Born charges with their ground state (8 atoms, 245 k-points, further k-points of its own for the field's response): 78 s on 16 vCPUs (AMD EPYC).", "Together these used 3.9 vCPU-hours."]}}